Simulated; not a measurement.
{"series": "P in place of Si at the dislocations of 4H-SiC", "what_changes": "the dislocation", "about": "These values are gathered from the members' own records, and the series may have further members that aren't given here. A pair of members is compared in the methods that have both. The methods disagree on it if two put it in opposite orders, each by more than any stated margin, and it's otherwise too close to tell if one is within that margin. Signs are counted likewise. A percentage is null where the mean size is within the margin. Agreement between methods doesn't show that they're right.", "quantities": [{"quantity": "the binding energy at the best place found, with the Fermi level at mid-gap unless a note says otherwise, in eV (positive for attraction)", "methods_and_checks": ["Plane-wave PAW DFT, on periodic arrays of dislocations 1 to 4 nm apart. r²SCAN relaxed the structures, and the other methods are single points. This kind of calculation missed its small check against measurements. In Si, r²SCAN binds neutral O 44% and neutral B 90% more strongly than measured, and neutral Au 53% more weakly, though measurements average over sites. A weaker check of sites, mostly against images of nitride alloys, passed with 9 of 10: in eight cases in GaN, AlN and diamond (four from one experiment) r²SCAN puts the solute on the observed side of the core, as its size alone would, and in GaN it picks the dislocation that gathers more Al, but not the one that gathers more Mg. Binding energies in other hosts, and the charge levels, are unchecked."], "members": [{"member": "basal 30° Shockley partial (C core)", "note": "Its charge is +1 at the core and +1 in the perfect crystal.", "r²SCAN": 0.31, "HSE06": 0.32, "dielectric-dependent r²SCAN hybrid": 0.31}, {"member": "basal 30° Shockley partial (Si core)", "note": "Its charge is +1 at the core and +1 in the perfect crystal.", "r²SCAN": 0.77, "HSE06": 0.73, "dielectric-dependent r²SCAN hybrid": 0.78}, {"member": "basal 90° Shockley partial (C core; double period)", "note": "Its charge is +1 at the core and +1 in the perfect crystal.", "r²SCAN": 0.34, "HSE06": 0.36, "dielectric-dependent r²SCAN hybrid": 0.35}, {"member": "basal 90° Shockley partial (C core; single period)", "note": "Its charge is +1 at the core and +1 in the perfect crystal. Its record lists doubts.", "r²SCAN": 0.3, "HSE06": 0.32, "dielectric-dependent r²SCAN hybrid": 0.31}, {"member": "basal 90° Shockley partial (Si core; double period)", "note": "Its charge is +1 at the core and +1 in the perfect crystal.", "r²SCAN": 0.75, "HSE06": 0.7, "dielectric-dependent r²SCAN hybrid": 0.76}, {"member": "basal 90° Shockley partial (Si core; single period)", "note": "Its charge is +1 at the core and +1 in the perfect crystal.", "r²SCAN": 0.61, "HSE06": 0.55, "dielectric-dependent r²SCAN hybrid": 0.61}, {"member": "Frank partial of vacancy type (C core)", "note": "Its charge is +1 at the core and +1 in the perfect crystal. Its record lists doubts.", "r²SCAN": 0.62, "HSE06": 0.62, "dielectric-dependent r²SCAN hybrid": 0.64}, {"member": "Frank partial of vacancy type (Si core)", "note": "Its charge is +1 at the core and +1 in the perfect crystal.", "r²SCAN": 0.77, "HSE06": 0.74, "dielectric-dependent r²SCAN hybrid": 0.78}, {"member": "threading edge (a-type) dislocation", "note": "Its charge is 0 at the core and +1 in the perfect crystal. In r²SCAN the clean cell would itself take up charge at that Fermi level, so the neutral line isn't the true reference there. Its record lists other doubts."}]}]}